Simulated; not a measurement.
{"formula": "Ba3ZrF10", "space_group": "Cmcm", "property": "electronic permittivity and Born charges", "method": {"name": "HSE06 perturbation theory, with the ions held, on the structure from r²SCAN", "program": "dft", "known_error": "In our tests of HSE06 on 19 crystals without moments, the electronic permittivity was typically 2% from the measured one, and at worst 35% too low."}, "notes": ["The indices and the reflectance, at normal incidence, hold well below the gap and above the vibrations, and the polarisability is by Clausius and Mossotti's relation. A single permittivity is a mean over directions, and the single index and the reflectance follow from the mean electronic permittivity. The principal indices are listed lowest first, and the birefringence is their spread.", "Tensors have x along a and y in the plane of a and b, and a Born tensor is that of the atom at its site's listed position, with a row for each direction of the field. An element's sites are numbered in the structure's order.", "The structure's stability wasn't tested in HSE06.", "The remaining notes are on the crystal's structure and ground state.", "The gap of a halide in r²SCAN is typically 25 to 35% too narrow, by our tests."], "values": {"electronic_permittivity": 2.37, "refractive_index": 1.54, "principal_refractive_indices": [1.524, 1.543, 1.55], "birefringence": 0.026, "reflectance_below_the_gap": 0.045, "electronic_polarisability_Å3_per_formula_unit": 16.7, "electronic_permittivity_tensor": [[2.38, 0, 0], [0, 2.32, 0], [0, 0, 2.4]], "born_charges_e": [{"site": "Ba1", "mean": 2.66, "tensor": [[2.53, 0, 0], [0, 2.66, 0], [0, 0, 2.8]]}, {"site": "Ba2", "mean": 2.68, "tensor": [[2.85, -0.05, 0], [0.09, 2.55, 0], [0, 0, 2.63]]}, {"site": "Zr", "mean": 4.56, "tensor": [[4.5, 0, 0], [0, 4.23, 0], [0, 0, 4.94]]}, {"site": "F1", "mean": -1.33, "tensor": [[-1.38, 0, 0], [0, -1.3, -0.06], [0, -0.04, -1.31]]}, {"site": "F2", "mean": -1.23, "tensor": [[-1.15, 0, 0], [0, -0.89, -0.36], [0, -0.42, -1.65]]}, {"site": "F3", "mean": -1.22, "tensor": [[-1.41, 0.49, 0], [0.51, -1.27, 0], [0, 0, -0.99]]}, {"site": "F4", "mean": -1.25, "tensor": [[-1.21, 0.26, 0.14], [0.25, -1.26, -0.26], [0.15, -0.24, -1.27]]}]}, "structure": {"cell": {"a": 10.989, "b": 13.303, "c": 6.093}, "sites": [["Ba", "4c", 0, 0.1116, 0.25], ["Ba", "8g", 0.2139, 0.3882, 0.25], ["Zr", "4c", 0, 0.6795, 0.25], ["F", "8e", 0.1386, 0, 0], ["F", "8f", 0, 0.3979, 0.0404], ["F", "8g", 0.1628, 0.5955, 0.25], ["F", "16h", 0.1171, 0.2313, 0.5399]], "relaxed_in": "r²SCAN", "starting_structure": "a calculated one from the Materials Project"}, "ground_state": {"method": "r²SCAN", "program": "dft", "energy_above_hull_meV_per_atom": 3, "magnetic_order": "none"}, "run_times": {"this_property": ["HSE06 single point (28 atoms, 8 k-points): 26 s on 16 vCPUs (Intel Xeon).", "HSE06 DFPT permittivity and Born charges with their ground state (28 atoms, 8 k-points, further k-points of its own for the field's response): 3.2 min on 16 vCPUs (Intel Xeon).", "Together these used 58 vCPU-minutes."]}}